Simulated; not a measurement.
{"formula": "NiIr2Ga3", "space_group": "P-3m1", "property": "Bader charges", "method": {"name": "r²SCAN, with Bader's analysis of the density", "program": "our DFT code", "known_error": "In our tests on over 100 crystals, our DFT code's and VASP's mean charges of an element differed by 0.01 e in the median, and by about 0.3 e at most, in perchlorates, where our DFT code's match a calculation with all the electrons."}, "notes": ["Sites are numbered by element in the order of the structure's list, and are given only where an element's atoms differ by 0.05 e or more.", "A Bader charge is not an oxidation state: in a salt it's usually smaller, and in an alloy it also counts how the atoms share the space.", "Our own script averages the atoms' charges, and gives any maximum of the density on a bond between two like atoms of a non-metal or metalloid to those atoms.", "Electrons between the atoms, as in an electride, count as an atom's unless the density has a maximum there.", "The values leave out spin–orbit coupling."], "caution": "The crystal's structure or ground state is in some doubt; see the notes after the results.", "values": {"mean_charges_e": {"Ni": -0.05, "Ir": -1.09, "Ga": 0.74}, "charges_of_unlike_sites_e": {"Ir1": -1.33, "Ir2": -0.86, "Ir3": -1.09, "Ga1": 0.73, "Ga2": 0.82, "Ga3": 0.68}, "mean_basin_volumes_Å3": {"Ni": 11.6, "Ir": 18.6, "Ga": 10.5}}, "structure": {"cell": {"a": 4.225, "c": 10.389}, "sites": [["Ni", "2d", "1/3", "2/3", 0.1712], ["Ir", "1a", 0, 0, 0], ["Ir", "1b", 0, 0, 0.5], ["Ir", "2d", "1/3", "2/3", 0.6692], ["Ga", "2c", 0, 0, 0.2448], ["Ga", "2d", "1/3", "2/3", 0.412], ["Ga", "2d", "1/3", "2/3", 0.9175]], "relaxed_in": "r²SCAN", "starting_structure": "a calculated one from the Alexandria database"}, "ground_state": {"method": "r²SCAN", "program": "our DFT code", "energy_above_hull_meV_per_atom": 57, "magnetic_order": "antiferromagnetic"}, "notes_on_the_results": {"notes": ["The remaining notes are on the crystal's structure and ground state.", "Another structure of this formula, one from Alexandria in space group P4/mmm, lies 20 meV per atom below the crystal.", "Only some starts reach its moments, and DFT often gives such a metal moments that the real one lacks, so this one's may not be real."]}, "run_times": {"this_property": ["Our DFT code, r²SCAN single point with Bader charges (24 atoms, 288 k-points, spin-polarised): 59 s on 16 vCPUs (Intel Xeon)."]}}